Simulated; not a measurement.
{"film": "amorphous In–Zn oxide (In:Zn = 5:1)", "defect": "an oxygen vacancy", "method": "Plane-wave PAW DFT in VASP 6.6.1, with the potentials In_d, Ga_d_GW, Zn, O and H, at 450 eV, in a periodic amorphous cell of about 72 metal atoms, made self-consistent at the one k-point (¼, ¼, ¼). Each run begins with a rough one in PBEsol, which in a charged cell gives a BRMIX warning, as it starts from neutral atoms. Every run is a single point at a structure that r²SCAN relaxed in our DFT code, in a cell that a learned potential had quenched. A defect's structure is a minimum from a search about one site. It needn't be the lowest there, nor its charge the stable one. The cell has one defect for about 100 O, and a uniform background cancels any charge. Its O are matched to the perfect film's by the least movement, which also names any vacant site, and a distance from the defect is from the nearest of that site and its H. r²SCAN and LAK are meta-GGAs, and HSE06 is a screened hybrid. A shift is a core electron's binding energy, as XPS sees it, less its element's mean in the perfect cell. An initial-state shift has no hole, and is that of the depth of r²SCAN's 1s level, for the metals too. A shift with the hole comes from the cost in total energy of taking an electron from one atom's O 1s, In 3d, Ga 2p or Zn 2p shell and out of the cell, while the valence electrons relax, without spin, and the atoms and the other core electrons are held. That cost less the 1s level's depth is set against its mean over eight O, or two atoms of that metal, drawn at random from the perfect cell, and the difference is added to the initial-state shift. A defect's cell is aligned with the perfect one on the levels of the half of the atoms that lie furthest from the defect. The atoms described are any hydroxyl's O, the nearest metal to any H on metal and, where electrons are trapped, the nearby metal or pair of metals whose spheres gain most s electrons in r²SCAN. Beside an H, those must also match the metals that hold the electrons in our DFT code. If that leaves no O or no metal, the most changed one is added, which is that within 4 Å whose 1s level the defect moves most, up or down. In, Ga and Zn count as bonded to O within 2.65, 2.35 and 2.5 Å, and to H within 2.45, 2.2 and 2.25, and H to O within 1.3.", "film's_making": "The film is modelled by 7 cubic, periodic and stoichiometric cells of 174 atoms, with no surface and no hydrogen of their own. A learned potential cooled each from a melt, at 30 K/ps from 1,900 to 700 K, at no pressure. Most compositions were cooled more slowly, but those like this one then tend to crystallise. 1 more of this film's cells was dropped for beginning to crystallise. r²SCAN relaxed the cells to zero pressure, though a cube keeps a shear stress of about 1 GPa, and aged them: it put a vacancy (neutral, and +2) or a proton at each O, or a hydride beside each metal atom, relaxed, undid that and relaxed again, and kept any form that was over 0.04 eV lower with no O–O or metal–metal bond. A wider search can still find lower ones. A sputtered or ALD film isn't made so, and its structure may differ.", "known_errors": "An initial-state shift can have the wrong sign beside a defect: in our first 450 or so defects, r²SCAN's hole added 0.4 to 1.0 eV at a hydroxyl, and took 0.3 to 1.0 eV from a metal with trapped electrons, 0.2 ± 0.1 from a hydride's metal and 0.1 ± 0.2 from an O beside a vacancy. Beside a charged defect that was alone, with no free carriers, the shifts would be roughly 0.2 eV higher for each positive charge and lower for each negative one, which can be 100% of them, and that isn't added. The few drawn atoms leave the zero of the shifts with a hole unsure by about 0.04 eV, or 8% of a shift of 0.5 eV. In five defects' cells, a cutoff of 600 eV or four k-points moved r²SCAN's shifts by at most 0.01 eV, or 2% of their mean size. Between gases, such shifts were within about 5% of those of PySCF with all electrons, though each metal had only two or three gases. No larger cell was tried, and no second code has repeated a film.", "lab_check": "Against hydroxyls' measured O 1s shifts in eight crystalline hydroxides and oxyhydroxides, r²SCAN's were 14% (0.16 eV) off on average, mostly too small, which passes our bar of 25%. LAK's and HSE06's were 12% off. In amorphous InGaZnO₄, ZnGa₂O₄ and ZnAl₂O₄, seven separations of O 1s from a metal's line, less the same in that metal's own oxide, were 92% (0.23 eV) off in r²SCAN, which misses that bar, though the sources themselves scatter by 0.1 to 0.3 eV. The shifts of metal–metal bonds in GaSe and InSe had the right sign and were 33% too small, but are too few for a test. No shift at a vacancy or a hydride was checked.", "series": "XPS shifts: oxygen vacancies in amorphous In–Zn oxide (In:Zn = 5:1)", "cell": {"name": "cell 7, site 89", "atoms_with_no_defect": "In60 Zn12 O102", "side_Å": 13.26, "film's_density_g/cm³": 6.63}, "charge": "+2", "metals_about_the_vacant_site_in_the_perfect_film": "In4", "atoms_within_4_Å_of_the_defect_or_described_below,_by_their_numbers_in_this_cell,_xyz_in_Å": "the vacant site: 0.00 0.00 0.00; In 4: 1.68 0.64 0.24; O 127: -1.56 0.46 -1.02; O 148: 1.32 -0.04 -1.64; O 117: 0.82 0.45 2.12; In 18: -0.64 -1.39 -1.85; O 110: 0.78 2.74 0.00; In 17: -1.53 2.46 0.12; In 30: -1.26 0.35 2.65; O 153: -2.18 -1.21 1.61; O 144: 2.63 -1.30 0.87; Zn 63: -3.22 -0.41 -0.03; O 87: -2.42 -2.16 -0.80; O 120: 0.39 -2.86 1.83; O 157: -1.08 2.40 2.20; O 83: -0.02 -3.38 -0.90; Zn 70: 1.13 1.28 -3.13; In 8: -1.45 -3.19 0.73; In 55: 1.76 -3.13 0.21; In 29: 1.59 -1.50 2.92; In 52: 1.02 2.99 2.12; O 103: 3.66 1.23 0.31; O 143: 0.78 -1.86 -3.36; O 151: -3.58 1.51 0.58; In 25: -2.42 1.43 -2.76", "atoms": [{"line": "O 1s of atom 148", "is": "the most changed O within 4 Å", "neighbours_(and_how_many_O_each_metal_has)": "Zn at 2.00 Å (4 O), In at 2.03 Å (5 O), In at 2.23 Å (6 O), In at 2.39 Å (6 O)", "from_the_defect_Å": 2.11, "in_the_perfect_film": "Zn at 1.93 Å (4 O), In at 2.12 Å (6 O), In at 2.15 Å (6 O), Zn at 2.16 Å (5 O)", "moved_from_there_Å": 1.53, "initial-state_shift_in_r²SCAN_eV": 0.36, "of_which_the_change_from_the_perfect_film_eV": 0.66, "shift_with_the_hole_eV": {"r²SCAN": 0.28, "LAK": 0.3, "HSE06": 0.28}}, {"line": "In 3d of atom 18", "is": "the most changed metal within 4 Å", "neighbours": "O at 2.13, 2.20, 2.23, 2.23, 2.28 and 2.39 Å; nearest metal Zn at 2.87 Å", "from_the_defect_Å": 2.4, "in_the_perfect_film": "O at 2.11, 2.13, 2.15, 2.25, 2.29 and 2.38 Å; nearest metal Zn at 2.91 Å", "moved_from_there_Å": 0.27, "initial-state_shift_in_r²SCAN_eV": 0.4, "of_which_the_change_from_the_perfect_film_eV": 0.39, "shift_with_the_hole_eV": {"r²SCAN": 0.25, "LAK": 0.3, "HSE06": 0.25}}], "other_atoms_within_4_Å": {"columns": "the atom (and its neighbours), its distance from the defect in Å, its initial-state shift in r²SCAN, and the change in that from the perfect film, in eV", "rows": ["In 4 (5 O, was 6 O) 1.81 0.06 0.22", "O 127 (In3Zn) 1.92 0.09 0.53", "O 117 (In4) 2.32 0.32 0.21", "O 110 (In4) 2.84 0.48 -0.04", "In 17 (6 O, was 5 O) 2.90 0.40 0.12", "In 30 (5 O, was 6 O) 2.96 0.01 0.16", "O 153 (In3Zn) 2.97 0.04 0.15", "O 144 (In4, was In3) 3.06 0.06 0.41", "Zn 63 (5 O) 3.25 -0.39 0.19", "O 87 (In3Zn) 3.34 -0.08 -0.04", "O 120 (In4) 3.42 0.07 -0.28", "O 157 (In3, was In2Zn) 3.43 0.30 0.42", "O 83 (In4) 3.50 0.11 0.09", "Zn 70 (4 O) 3.56 0.33 0.26", "In 8 (6 O) 3.58 0.06 -0.15", "In 55 (5 O) 3.60 -0.26 -0.08", "In 29 (6 O, was 5 O) 3.65 -0.04 -0.20", "In 52 (5 O, was 4 O) 3.81 0.39 0.14", "O 103 (In3Zn) 3.87 0.08 0.22", "O 143 (In2Zn2) 3.92 -0.51 -0.39", "O 151 (In2Zn2, was InZn2) 3.92 0.14 0.64", "In 25 (5 O) 3.94 0.11 0.30"]}, "initial-state_shifts_in_r²SCAN_of_the_cell's_101_O": {"mean_change_from_the_perfect_film_of_the_13_within_4_Å_eV": 0.2, "greatest_eV": {"here": 0.77, "at_the_same_sites_in_the_perfect_film": 0.73}, "number_over_+0.8_eV": {"here": 0, "at_the_same_sites_in_the_perfect_film": 0}}, "rough_addition_to_the_shifts_beside_the_defect_if_it_were_alone,_with_no_background_or_free_carriers,_as_a_point_charge_in_the_film's_calculated_static_permittivity_eV": 0.33, "mean_seconds_for_one_hole_on_16_vCPUs,_with_the_last_two_starting_from_r²SCAN's_orbitals": {"the start in PBEsol": 232, "r²SCAN": 342, "LAK": 466, "HSE06": 2019}, "run_times": ["r²SCAN ground state, with core levels and field gradients, in VASP, 2 runs (173 to 174 atoms): 468 to 519 s each on 16 vCPUs (Intel Xeon).", "single points with a core hole in r²SCAN, then LAK, then HSE06, in VASP, 2 runs (173 atoms): 2,690 to 3,433 s each on 16 vCPUs (AMD EPYC, Intel Xeon).", "LAK ground state, with core levels and field gradients, in VASP (173 atoms): 1,002 s on 16 vCPUs (AMD EPYC).", "HSE06 ground state, with core levels and field gradients, in VASP (173 atoms): 2,799 s on 16 vCPUs (AMD EPYC)."]}